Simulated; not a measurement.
{"formula": "Sr2Pd3Si2", "space_group": "C2/m", "property": "plasma frequency and Fermi velocity", "method": {"name": "r²SCAN", "program": "The DFT code and BoltzTraP2 26.3.1", "known_error": "In our tests on 28 metals, its plasma frequencies missed the measured ones by 13% in the median and were mostly too high, most of all in the magnets Fe and FeSn, at 1.7 and 2.6 times the measured."}, "notes": ["BoltzTraP2 interpolated the bands from 1016 irreducible k-points. The sums over the Fermi surface are at 300 K, without spin–orbit coupling. The plasma frequency is Drude's, unscreened. All electrons are taken to have one mean free path λ, which isn't calculated. Correlations that make electrons heavier are left out."], "structure": {"cell": {"a": 11.493, "b": 3.958, "c": 7.25, "beta": 115.75}, "sites": [["Sr", "4i", 0.3732, 0, 0.2356], ["Pd", "2a", 0, 0, 0], ["Pd", "4i", 0.157, 0, 0.418], ["Si", "4i", 0.3538, 0, 0.7731]], "relaxed_in": "r²SCAN", "starting_structure": "a calculated one from the Alexandria database"}, "values": {"plasma_frequency_eV": 3.27, "rms_fermi_velocity_1e5_m_per_s": 6.22, "resistivity_times_mean_free_path_1e-16_ohm_m2": 31.5, "lowest_plasma_frequency_eV": 0.84, "highest_plasma_frequency_eV": 5.13, "resistivity_times_mean_free_path_along_best_axis_1e-16_ohm_m2": 13.2, "resistivity_times_mean_free_path_along_worst_axis_1e-16_ohm_m2": 296}, "ground_state": {"method": "r²SCAN", "program": "dft", "energy_above_hull_meV_per_atom": 76, "magnetic_order": "none"}, "notes_on_the_results": {"notes": ["The plasma frequency is 5.13 eV along b, 2.24 at 18° from the normal to the ab plane and 0.84 at 18° from a, with a root mean square of 3.27. On their own k-mesh, these sums have 0.22 states per eV and atom at the Fermi level.", "The resistivity times λ is 13.2 × 10⁻¹⁶ Ω m² along b, 60.9 at 18° from the normal to the ab plane and 296 at 18° from a, with a harmonic mean of 31.5."]}, "run_times": {"this_property": ["r²SCAN single point with band energies, 5 runs (7 atoms, 300 k-points): from 8 s (bands at 144 k-points) to 18 s (bands at 1,016 k-points) on 16 vCPUs (AMD EPYC), summing to 65 s.", "BoltzTraP2, band interpolation and Boltzmann transport, 3 runs (7 atoms): from 5 s (4 bands, 144 irreducible k-points) to 10 s (5 bands, 1,016 irreducible k-points) on 4 vCPUs (AMD EPYC), summing to 20 s.", "Together these used 19 vCPU-minutes."]}}